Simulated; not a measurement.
{"formula": "Ba2SrO3", "space_group": "P-3m1", "property": "band gap", "method": {"name": "HSE06, without phonons or spin–orbit coupling, but for the values that name the coupling", "program": "dft", "known_error": "In our tests on 150 semiconductors to which it gave 1 to 4 eV, HSE06 missed the measured gap by 0.3 eV on average, and was up to about 1 eV too narrow in ionic ones."}, "values": {"band_gap_eV": 3.73, "gap_type": "direct", "valence_top_at": "M", "conduction_bottom_at": "M", "least_direct_gap_eV": 3.73, "band_gap_with_spin_orbit_eV": 3.69}, "structure": {"cell": {"a": 3.822, "c": 9.419}, "sites": [["Ba", "2d", "1/3", "2/3", 0.3265], ["Sr", "1a", 0, 0, 0], ["O", "1b", 0, 0, 0.5], ["O", "2d", "1/3", "2/3", 0.8467]], "relaxed_in": "r²SCAN", "starting_structure": "a calculated one from the Open Quantum Materials Database"}, "ground_state": {"method": "r²SCAN", "program": "dft", "energy_above_hull_meV_per_atom": 21, "band_gap_eV": 2.77, "magnetic_order": "none"}, "notes_on_the_results": {"notes": ["The gap with spin–orbit coupling is HSE06's, less the 0.04 eV that the coupling takes from the gap in r²SCAN on this structure."]}, "run_times": {"this_property": ["HSE06 single point (6 atoms, 72 k-points): 5 s on 16 vCPUs (AMD EPYC).", "r²SCAN+SOC single point with band energies (6 atoms, 72 k-points, with a search for the band edges over many further k-points): 7 s on 16 vCPUs (AMD EPYC).", "Together these used 3.2 vCPU-minutes.", "Of these, the runs added for a study of the band edges with spin–orbit coupling (methods run: r²SCAN+SOC) used 1.9 vCPU-minutes.", "A calculation may also rest on runs that weren't added for it."]}}